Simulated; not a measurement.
{"film": "amorphous In–Ga–Zn oxide (In:Ga:Zn = 1:3:6)", "defect": "one H in an oxygen vacancy", "series": "Single H atoms in oxygen vacancies in amorphous In–Ga–Zn oxide (In:Ga:Zn = 1:3:6), from site to site", "method": "Plane-wave PAW DFT in our DFT code, at the one k-point (¼, ¼, ¼) and at the film's own fixed lattice. r²SCAN found the structures, with the middle of a smooth cutoff at 330 eV in the searches and then at 540 eV. HSE06, DD-PBE0 and HISS are single points at those structures, at 510 eV. DD-PBE0 has 1/ε∞ = 0.288 of exact exchange, by the film's calculated ε∞, and HISS is a double range-separated hybrid. An even number of electrons was relaxed without spin, and then tested for a lower magnetic state in r²SCAN, but in the hybrids only at saddles with a narrow gap. \"HSE06, relaxed\" is no single point, but has each structure converged again in HSE06. At each charge DFT relaxed starting structures about the site, and for a full shell that stayed there a learned potential proposed more. The lowest form at the site was taken, which needn't be the lowest in the cell. Where hops were searched, it then settled, step by step, into any lower minimum that it reaches with its electrons kept, either over less than 0.2 eV or, if that minimum is no hop away, by a way no higher than its lowest hop. Values are for the settled form unless they say otherwise. Only forms with the H on metal were searched, and a hydroxyl beside trapped electrons may lie lower. Further electrons count as the defect's if a metal within 4.2 Å of the H has a good share of them, so their trap may be a new bond beside it. Some starts at −1 moved metals or an O by 1 to 3 Å to make room for one, and how fast such a form arises is unknown. The learned potential followed up only the first round of those starts, and only where that gave a new or lower form. A formation energy has the Fermi level at the conduction edge, counts O from ½O₂ and H from ½H₂ at rest, and has Kumagai and Oba's correction for a charge's images. A level (q/q′) is the Fermi level at which those charges tie. Levels are counted from the same method's conduction edge in the perfect cell, with its atoms at rest, so a negative one is in the gap and a positive one in the band. That edge is at Γ, from a 2×2×2 mesh. Electrons that spread over more than a quarter of the atoms are the band's, and give no value. Atoms' shares and charges, lengths and harmonic wavenumbers are r²SCAN's. A free energy adds the ideal gas and three modes for each atom that comes or goes, and no other change in the film's vibrations or edges. To see whether the glass itself had relaxed, each full shell's form was undone, with any missing O put back in the best of up to 25 holes. A form one hop away wasn't, and may include such a gain. It's the end of one of the lowest few hops, and others may end lower. In, Ga and Zn count as bonded to O within 2.65, 2.35 and 2.5 Å, and to H within 2.45, 2.2 and 2.25. A bond to O is broken or made if it passes that by 0.15 Å on both sides. Coordinates are in Å from the O, the vacant site, the H or the middle of two H.", "film's_making": "The film is modelled by 8 cubic, periodic and stoichiometric cells of 154 atoms, with no surface and no hydrogen of their own. A learned potential cooled each from a melt, at 10 K/ps from 1,900 to 700 K, at no pressure. r²SCAN relaxed the cells to zero pressure, though a cube keeps a shear stress of about 1 GPa, and aged them: it put a vacancy (neutral, and +2) or a proton at each O, or a hydride beside each metal atom, relaxed, undid that and relaxed again, and kept any form that was over 0.04 eV lower with no O–O or metal–metal bond. A wider search can still find lower ones. A sputtered or ALD film isn't made so, and its structure may differ.", "known_errors": "At 34 sites r²SCAN's search was repeated with twice the effort and another seed. Of their 60 forms, 49 kept their energy within 0.05 eV. Seven came out lower, by up to 0.4 eV (about 30% of r²SCAN's gap), and four higher, by up to 0.75. Forms in five compositions were relaxed again in cells eight times as large, in r²SCAN at the lower cutoff and with no new search. Some bare vacancies then gave their electrons to the band, and fell by 0.4 to 1.5 eV (30% of r²SCAN's gap or more), so the small cell can hold forms that a film wouldn't. They were all three neutral ones whose filled level lay within 0.3 eV of the conduction edge, three of 13 from there to 0.7, and seven of nine at +1 within 0.6, but none of 13 deeper forms. With electrons kept at the defect, 39 levels moved by 0.05 eV (root mean square; 4% of that gap), and 81 formation energies by 0.06, but 20 others, in which more than five atoms move over 0.5 Å, by 0.18 (15%). At the same structures, 16 r²SCAN levels differed in VASP by 0.04 eV, and 40 formation energies by 0.07 (root mean squares; 3 and 5% of the gap). From each method's conduction edge, 29 levels lay on average 0.57 eV higher in r²SCAN than in the RPA with G₀W₀'s edge, and 0.40 higher in HSE06 (19 and 14% of G₀W₀'s gap). DD-PBE0's and HISS's differed from the RPA's by 2 and 5% of it (root mean squares), though their gaps are 17% wider. Those tests were made before starts that rearrange the film were added at −1. With about twice the starts, that form's energy then stayed within 0.05 eV at 11 of 16 sites, fell at two, by up to 0.7 eV (about half of r²SCAN's gap), and rose at three, by up to 0.5. In cells eight times as large, 20 forms with two electrons trapped beside one H were relaxed again too. Five of the nine whose filled level lay over r²SCAN's conduction edge or within 0.3 eV of it gave them to the band, but none of 11 deeper ones. With their electrons kept, their levels moved by 0.05 eV (root mean square; 3% of r²SCAN's gap). ", "lab_check": "We found no measured thermodynamic level or formation energy of this defect in an amorphous film, so those and their trends with composition are unchecked. In crystalline ZnO, r²SCAN makes H on an O site a shallow donor, as is observed. Five of hydrogen's harmonic wavenumbers in crystalline ZnO and In₂O₃ were 5.3% from measured ones in r²SCAN (root mean square, with the stretches' anharmonicity taken out), which just misses our bar of 5%. This defect's two were 8% low and 5% high. HSE06's gap of amorphous InGaZnO₄ is 21% under measured ones, and DD-PBE0's and HISS's are 8 to 9% over.", "cell": {"atoms": "In7 Ga21 Zn42 O84", "side_Å": 12.43, "film's_density_g/cm³": 5.44}, "site": "cell 6, site 124 (GaZn2), an O that was chosen at random, apart from its cell's others", "that_O_in_the_perfect_film": {"its_metals_(and_how_many_O_each_has)": "Ga at 1.82 Å (4 O), Zn at 1.91 Å (4 O), Zn at 1.97 Å (4 O)", "Bader_charge_e": -1.32, "electron's_potential_energy_over_the_mean_at_O_eV": 0.54, "atoms_within_3.5_Å_xyz": "O 0.00 0.00 0.00; Ga 1.51 -0.95 0.38; Zn -1.62 0.42 0.92; Zn -0.90 0.58 -1.65; O 2.67 -0.25 -0.96; Ga 2.11 1.44 -1.34; O -2.60 1.05 -0.70; O 0.72 1.46 -2.52; O -0.18 -2.42 1.79; O 2.41 -0.30 1.86; O 1.83 2.51 0.15; O -2.52 -1.12 1.70; O 1.86 -2.69 -0.01; O -0.93 -0.68 -3.14; Zn 2.34 1.59 1.82; O -1.75 1.79 2.31"}, "cell's_gap_eV": {"r²SCAN": 1.45, "HSE06": 2.62, "DD-PBE0": 3.69, "HISS": 3.51, "HSE06, relaxed": 2.67}, "calculated_static_permittivity_in_the_correction": 11.7, "charges": [{"charge": "+1", "starting_structures": "26", "hydrogen_is": "H on metal", "hydrogen": [{"nearest_O_Å": 2.727, "its_metals": "Ga at 1.70 Å (3 O), Zn at 1.72 Å (3 O)", "Bader_charge_e": -0.45}], "from_the_chosen_site_Å": 0.29, "film's_change": {"furthest_move": "Zn by 0.97 Å", "move_over_0.5_Å": "1 Zn and 1 O", "bonds_made": "1 Zn–O"}, "atoms_within_3.5_Å_xyz": "H 0.00 0.00 0.00; Ga 1.45 -0.87 0.18; Zn -1.54 0.55 0.52; O 2.41 -0.13 -1.28; O -0.13 -2.27 1.51; O 2.35 -0.17 1.61; O -2.45 -0.96 1.38; O -2.60 1.23 -0.93; Ga 2.01 1.61 -1.63; O 1.76 2.61 -0.10; Zn -1.41 1.30 -2.52; O 1.86 -2.57 -0.27; O -1.70 1.88 1.97; O 0.59 1.67 -2.77; Zn 2.36 1.72 1.59; Zn -1.22 -1.34 2.84; Zn -2.04 -2.74 0.71", "H's_wavenumbers_cm⁻¹": [1623, 777, 559], "formation_energy_eV": {"r²SCAN": 3.0, "HSE06": 3.18, "DD-PBE0": 3.68, "HISS": 3.88, "HSE06, relaxed": 3.2}, "of_which_the_images'_correction_in_r²SCAN_eV": 0.13, "to_add_for_a_free_energy_eV": {"for its O, against 0.2 bar of O₂": {"100 °C": -0.38}, "for its H, against 0.05 bar of H₂": {"100 °C": 0.3}, "note": "Those two gases can't be in equilibrium together. In H₂, water sets a far lower potential for O, which wasn't calculated."}}, {"charge": "0", "starting_structures": "11, of which 5 gave electrons to the conduction band", "hydrogen_is": "H on metal", "hydrogen": [{"nearest_O_Å": 2.602, "its_metals": "Ga at 1.73 Å (4 O), Zn at 1.76 Å (3 O)", "Bader_charge_e": -0.47}], "trapped_electrons": {"of_the_highest_filled_level": "Ga with 3 O has 23% (and gains 0.41 e), Zn with 3 O has 15% (and gains 0.18 e)", "closest_of_those_metals": "Ga–Zn at 2.58 Å, against 2.90 in the perfect film"}, "from_the_chosen_site_Å": 0.32, "film's_change": {"furthest_move": "O by 1.09 Å", "move_over_0.5_Å": "3 O, 1 Ga, 2 Zn and 1 In", "bonds_broken": "1 In–O, 1 Ga–O and 2 Zn–O", "bonds_made": "1 In–O, 2 Ga–O and 1 Zn–O"}, "trapped_electrons'_Kohn–Sham_level_eV": {"r²SCAN": -0.18, "HSE06": -0.79, "DD-PBE0": -1.75, "HISS": -1.37, "HSE06, relaxed": -0.92}, "formation_energy_eV": {"r²SCAN": 4.21, "HSE06": 4.24, "DD-PBE0": 4.32, "HISS": 4.66, "HSE06, relaxed": 4.24}}, {"charge": "−1", "starting_structures": "105, of which 44 gave electrons to the conduction band, 3 went to another place or bonding and 6 trapped their charge elsewhere in the film", "hydrogen_is": "H on metal", "hydrogen": [{"nearest_O_Å": 2.393, "its_metals": "Zn at 1.63 Å (3 O), Zn at 1.88 Å (4 O)", "Bader_charge_e": -0.45}], "trapped_electrons": {"of_the_highest_filled_level": "Zn with 3 O has 21% (and gains 0.48 e), Ga with 3 O has 20% (and gains 0.63 e)", "closest_of_those_metals": "Zn–Ga at 2.33 Å, against 3.07 in the perfect film"}, "from_the_chosen_site_Å": 0.86, "film's_change": {"furthest_move": "O by 2.60 Å", "move_over_0.5_Å": "2 O and 2 Zn", "bonds_broken": "1 Ga–O and 2 Zn–O", "bonds_made": "1 In–O, 1 Ga–O and 2 Zn–O"}, "atoms_within_3.5_Å_xyz": "H 0.00 0.00 0.00; Zn -0.53 0.96 -1.20; Zn -0.95 0.96 1.30; O 0.88 0.60 2.14; Ga 2.15 -0.30 1.14; O -2.19 1.56 -0.20; O -0.51 -0.18 -2.77; O 2.86 0.23 -0.49; O -1.84 -0.59 2.22; O -1.18 -2.68 -0.37; O 1.09 1.95 -1.97; O 2.20 -2.10 0.91; Zn -0.49 -2.12 -2.36; Zn 0.64 -3.21 0.37; Ga 2.52 1.99 -0.83; Zn -0.16 -1.01 3.18; Zn -2.00 -2.32 1.47", "H's_wavenumbers_cm⁻¹": [1578, 876, 587], "trapped_electrons'_Kohn–Sham_level_eV": {"r²SCAN": -0.44, "HSE06": -1.13, "DD-PBE0": -2.09, "HISS": -1.72, "HSE06, relaxed": -1.16}, "formation_energy_eV": {"r²SCAN": 4.56, "HSE06": 4.31, "DD-PBE0": 3.96, "HISS": 4.47, "HSE06, relaxed": 4.28}, "of_which_the_images'_correction_in_r²SCAN_eV": 0.07, "to_add_for_a_free_energy_eV": {"for its O, against 0.2 bar of O₂": {"100 °C": -0.38}, "for its H, against 0.05 bar of H₂": {"100 °C": 0.3}, "note": "Those two gases can't be in equilibrium together. In H₂, water sets a far lower potential for O, which wasn't calculated."}}], "level_(+1/−1)_from_the_conduction_edge_eV": {"r²SCAN": 0.78, "HSE06": 0.57, "DD-PBE0": 0.14, "HISS": 0.3, "HSE06, relaxed": 0.54}, "stable_charge_at_the_conduction_edge,_before_any_hop": {"r²SCAN": "+1", "HSE06": "+1", "DD-PBE0": "+1", "HISS": "+1", "HSE06, relaxed": "+1"}, "those_methods_agree_on_it": true, "formation_energy_of_this_site's_vacancy_with_no_H,_before_any_settling_elsewhere,_by_charge_eV": {"+2": {"r²SCAN": 3.77, "HSE06": 4.17, "DD-PBE0": 5.15, "HISS": 5.37, "HSE06, relaxed": 4.21}, "0": {"r²SCAN": 3.75, "HSE06": 3.63, "DD-PBE0": 3.71, "HISS": 4.12, "HSE06, relaxed": 3.63}}, "energy_of_filling_it_from_H₂,_for_each_H,_with_electrons_at_the_conduction_edge_eV": {"from charge 0 to +1": {"r²SCAN": -0.75, "HSE06": -0.45, "DD-PBE0": -0.04, "HISS": -0.24, "HSE06, relaxed": -0.43}, "from charge +2 to +1": {"r²SCAN": -0.78, "HSE06": -0.99, "DD-PBE0": -1.47, "HISS": -1.5, "HSE06, relaxed": -1.01}}, "notes": ["At charge 0, in r²SCAN, the highest filled level lies over the conduction edge or within 0.6 eV of it, so in a larger cell the band may take its electrons."], "note_on_the_runs": "A run of rough relaxations has up to four, with the time of all and the steps of the longest.", "run_times": ["rough r²SCAN relaxations of a search, in our DFT code, 14 runs (154 atoms): 48 to 365 s each on 8 vCPUs (AMD EPYC).", "relaxations with a learned potential, and not DFT, 2 runs (154 atoms): 6 to 9 s each on one shared H100.", "rough r²SCAN relaxations of a search, in our DFT code, 69 runs (154 atoms): 86 to 1,979 s each on 4 vCPUs (AMD EPYC, AMD EPYC 9755, Intel Xeon).", "r²SCAN relaxation and single point, in our DFT code, 6 runs (154 atoms): 162 to 396 s each on 8 vCPUs (AMD EPYC, AMD EPYC 9755).", "single points in HSE06, DD-PBE0, HISS, with the search for lower states, in our DFT code, 3 runs (154 atoms): 37 to 183 s each on one H100.", "HSE06 relaxation and single point, in our DFT code, 3 runs (154 atoms): 28 to 55 s each on one H100.", "single points in HSE06, DD-PBE0, HISS, with the search for lower states, in our DFT code, 2 runs (154 atoms): 46 to 48 s each on one H200.", "HSE06 relaxation and single point, in our DFT code, 2 runs (154 atoms): 23 to 24 s each on one H200.", "r²SCAN force constants by finite differences, in our DFT code, 3 runs (154 atoms): 187 to 256 s each on 8 vCPUs (AMD EPYC, AMD EPYC 9755).", "the molecule O₂ in each method, in our DFT code (2 atoms): 270 s on 8 vCPUs (AMD EPYC).", "the molecule H₂ in each method, in our DFT code (2 atoms): 46 s on one H200.", "single points in r²SCAN, HSE06, DD-PBE0, HISS, with the search for lower states, in our DFT code (154 atoms): 112 s on one H200.", "single points in HSE06, with the search for lower states, in our DFT code (154 atoms): 38 s on one H200."]}